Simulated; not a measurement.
{"formula": "CuAlTe2", "space_group": "Pm", "property": "lattice thermal conductivity", "of": {"temperature_K": 300}, "method": {"name": "the phonons' Boltzmann equation by relaxation times, with three-phonon and isotope scattering, and wave-like tunnelling between branches, on forces from r²SCAN+rVV10", "program": "The DFT code and phono3py 4.13, with our own scripts for the force constants", "known_error": "In our tests near 300 K, some in PBEsol, crystals that were too anharmonic for this method or had imaginary modes came out at 0.3 to 4 times the measured value."}, "notes": ["The crystal is taken as perfectly ordered, and any mixing of its elements on one kind of site, as in a solid solution, would usually lower the conductivity, and greatly if their masses differ widely.", "An element's sites are numbered in the order in which the structure lists them.", "Wavevectors q are in the reciprocal axes of the conventional cell.", "The values leave out spin–orbit coupling.", "The remaining notes are on the crystal's structure and ground state.", "r²SCAN+rVV10 puts Cu's and Ag's filled d levels too high, so such a compound's gap is typically 0.6 to 1.1 eV too narrow, and can close.", "With spin–orbit coupling a gap in r²SCAN+rVV10 is usually too narrow, so it needn't be nearer the real one than the gap without."], "caution": "Some of these results are doubtful; see the notes after them.", "values": {"conductivity_W_per_m_K": null}, "structure": {"cell": {"a": 4.091, "b": 4.085, "c": 6.309, "beta": 90.81}, "sites": [["Cu", "1a", 0, 0, 0], ["Al", "1b", 0.4561, 0.5, 0.9987], ["Te", "1a", 0.4845, 0, 0.7301], ["Te", "1b", 0.9565, 0.5, 0.2677]], "relaxed_in": "r²SCAN+rVV10", "starting_structure": "a calculated one from the Alexandria database"}, "ground_state": {"method": "r²SCAN+rVV10", "program": "dft", "energy_above_hull_meV_per_atom": 55, "magnetic_order": "none"}, "notes_on_the_results": {"notes": ["The conductivity isn't settled, since the fitted force constants give imaginary phonons, among them one of 9i cm⁻¹ at q = (4/19, 0, 2/11) (in the Brillouin zone of Pm), moving the atoms mostly along b, with 67% of its kinetic energy on Te (42% on Te2 and 25% on Te1) and 28% on Cu, which may be the fit's error or a real instability.", "With the imaginary modes simply left out, phono3py gives 0.48 W/(m K) at 300 K, as a mean over directions, with principal values from 0.16 to 0.69. That is by relaxation times and tunnelling, and without four-phonon scattering. It may be far off, and counts as no value. In our test in DFT, five real crystals with modes of up to 110i cm⁻¹ came out at 0.3 to 1.9 times their measured conductivities.", "In its harmonic spectrum, by frozen waves, a mode at Γ or on the zone's boundary is too soft, beside the calculation's noise, to be sure of its frequency or that it's real.", "The remaining notes are on the crystal's structure and ground state.", "The crystal lies 55 meV per atom above another structure of this formula, a measured one (COD 1542203) in space group I-42d."]}, "run_times": {"this_property": ["Drawing of randomly displaced supercells: 1 s on 4 vCPUs (Intel Xeon).", "r²SCAN+rVV10 single point, 78 runs: from 7 s (28 atoms, 12 k-points) to 22 s (32 atoms, 3×3×3 k-mesh) on 16 vCPUs (AMD EPYC), summing to 14 min.", "r²SCAN+rVV10 single point, 176 runs: from 8 s (16 atoms, 2×2×2 k-mesh) to 28 s (32 atoms, 6 k-points) on 4 vCPUs (AMD EPYC), summing to 53 min.", "r²SCAN DFPT permittivity and Born charges with their ground state (4 atoms, 216 k-points, 1,000-point k-mesh for the density and further k-points of its own for the field's response): 34 s on 16 vCPUs (AMD EPYC).", "phono3py, harmonic phonons, after a fit of force constants to given forces (4 atoms, 3,971 q-points): 35 s on 16 vCPUs (Intel Xeon).", "phono3py, phonon Boltzmann transport by relaxation times with three-phonon scattering, after a fit of force constants to given forces (4 atoms, 3,971 q-points): 6.2 min on 16 vCPUs (AMD EPYC).", "Together these used 9.3 vCPU-hours."]}}